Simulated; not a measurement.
{"formula": "Yb3Pd2Ga9", "space_group": "Immm", "property": "surface energy and work function", "of": {"face": "(0 1 1)", "terminations": ["YbGa, with Pd at 0.18 Å beneath it as cut", "Ga, with Ga at 0.92 Å and Yb at 1.09 Å beneath it as cut"]}, "method": {"name": "r²SCAN on a slab", "program": "dft", "known_error": "In our r²SCAN tests, work functions were 0.2 eV too low on average and up to 0.7 (37 faces of 16 crystals), and five elements' mean surface energies within 21% of measurement; compounds' are untested."}, "notes": ["The surface stress is rough: in our test on one face of a metal, it went from 0.8 to 1.9 N/m with the mesh and the thickness.", "The cut breaks 24.2 Yb–Ga (3.04 to 3.35 Å), 9.1 Pd–Ga (2.62 to 2.74 Å), 6.0 Ga–Ga (2.54 to 2.70 Å) and 3.0 Yb–Yb (3.72 Å) bonds per nm², for the two new faces together.", "The slab's two sides differ, so its energy and stress are their means, and any pair of numbers is in the order of the terminations.", "The slab is bare and stoichiometric. A learned potential (PET-OMat) chose its cut and starting positions, from which r²SCAN relaxed it, with its middle held. A reconstruction may have been missed, and no other thickness was tried.", "The values leave out spin–orbit coupling.", "The remaining notes are on the crystal's structure and ground state.", "r²SCAN binds trivalent Yb too weakly, by about 0.6 eV for each Yb atom beyond its usual error, and divalent YbCl₂ by 0.4, in our tests against measurement. It also puts Yb's filled 4f levels too high, which narrows the gap of a compound of divalent Yb or closes it."], "caution": "The crystal's structure or ground state is in some doubt; see the notes after the results.", "structure": {"cell": {"a": 4.222, "b": 9.548, "c": 12.441}, "sites": [["Yb", "2a", 0, 0, 0], ["Yb", "4i", 0, 0, 0.299], ["Pd", "4h", 0, 0.182, 0.5], ["Ga", "2d", 0.5, 0, 0.5], ["Ga", "8l", 0, 0.2817, 0.1379], ["Ga", "8l", 0, 0.3668, 0.3447]], "relaxed_in": "r²SCAN", "starting_structure": "a calculated one from the Materials Project", "slab": {"atoms": 28, "thickness_A": 15.1, "surface_cell": {"a": 4.22, "b": 8.12, "gamma": 74.9}}}, "values": {"mean_surface_energy_J_per_m2": 1.12, "work_function_eV": [3.46, 4.16], "mean_tensile_surface_stress_averaged_over_directions_N_per_m": 0.5, "outer_atoms_move_out_from_slab_middle_A": [{"Ga": 0.07, "Yb": -0.07}, {"Ga": -0.32}]}, "ground_state": {"method": "r²SCAN", "program": "dft", "energy_above_hull_meV_per_atom": 0, "magnetic_order": "none"}, "notes_on_the_results": {"notes": ["Another cut of this face gives 1.17 J/m², as the mean of its two sides.", "Another cut of this face gives 1.17 J/m².", "The remaining notes are on the crystal's structure and ground state.", "Spin–orbit coupling takes the ground state's density of states at the Fermi level from 0.56 to 1.77 per eV per atom. So large a change may come from a sharp peak, and is then unreliable."]}, "run_times": {"this_property": ["The learned potential PET-OMat, first guess at the structure, which DFT may not use (14 atoms): 8 s on 4 vCPUs (AMD EPYC).", "The learned potential PET-OMat, screening and relaxations of candidate slabs, 4 runs (at most 112 atoms): from 37 s (1 face) to 5.1 min (14 faces) on 16 vCPUs (AMD EPYC), summing to 9.3 min.", "r²SCAN relaxation in a fixed cell, 5 runs (cell with vacuum): from 42 s (28 atoms, 36 k-points, 5 steps) to 11 min (56 atoms, 25 k-points, 6 steps) on 16 vCPUs (Intel Xeon), summing to 21 min.", "r²SCAN single point, 9 runs: from 54 s (70 atoms, 30 k-points, cell with vacuum) to 9.1 min (56 atoms, 49 k-points, cell with vacuum) on 16 vCPUs, summing to 29 min.", "Together these used 16 vCPU-hours.", "These runs were for 5 cuts of its faces together."]}}